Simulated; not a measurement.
{"formula": "CmPt2", "space_group": "Fd-3m", "property": "magnetic moments under pressure", "method": {"name": "r²SCAN, from cells of slightly less and more volume with the shape and atoms relaxed, at 0 K", "program": "dft", "known_error": "In our tests of r²SCAN on three strongly magnetic metals, the net moment's fall with pressure was within 12% of the measured one in two of them, but three times too small in YFe₂, and in 29 crystals whose d ln m/d ln V was 1 or more, another meta-GGA found no magnetic order in half, and typically differed by a factor of two in the rest."}, "notes": ["The values leave out spin–orbit coupling.", "The remaining notes are on the crystal's structure and ground state.", "Nearly all the compounds of Cm from which the hull is built are copies of like elements' compounds, so a missing competing phase is likelier than usual.", "r²SCAN can choose the wrong magnetic order in a metal."], "values": {"log_moment_slope_with_log_volume": 0.09, "hydrostatic_bulk_modulus_GPa": 172}, "structure": {"origin_choice": 2, "cell": {"a": 7.706}, "sites": [["Cm", "8a", 0.125, 0.125, 0.125], ["Pt", "16d", 0.5, 0.5, 0.5]], "relaxed_in": "r²SCAN", "starting_structure": "a measured one from the Crystallography Open Database"}, "ground_state": {"method": "r²SCAN", "program": "dft", "energy_above_hull_meV_per_atom": 0, "magnetic_order": "antiferromagnetic"}, "notes_on_the_results": {"notes": ["With 2% less and more volume (steps of 0.02 in ln V), and the shape and atoms relaxed, in the same magnetic order, the pressure changes by +3.61 and −3.27 GPa, which is a bulk modulus of 172 GPa.", "The integral of the spin density's size, which is 2.38 μB per atom, changes by −0.19% when squeezed and by +0.18% when stretched, so d ln m/d ln V is 0.09."]}, "run_times": {"this_property": ["r²SCAN relaxation in a fixed cell, 5 runs (12 atoms, 500 k-points, spin-polarised): from 40 s (1 step) to 2.3 min (3 steps) on 16 vCPUs (AMD EPYC), summing to 6.7 min."]}}